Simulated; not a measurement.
{"formula": "CrO3", "space_group": "Ama2", "property": "point defect", "of": {"defect": "Cl on O's site", "site": ["O", "4b", 0.25, 0.2778, 0.1313]}, "method": {"name": "r²SCAN+rVV10 supercell at one k-point, searched from several starting structures in PBEsol, corrected for its size, and set against HSE06's band edges", "program": "VASP 6.6.1, with our DFT code for the band edges and the permittivity, our DFT code for the search for higher spins, and pydefect 0.10.1 for the correction"}, "notes": ["Charges from +1 to −1 were calculated, in a supercell of 64 atoms whose images lie 10.0 Å apart. There, at one mean-value k-point, away from Γ, VASP relaxed 13 defect structures with PBEsol, and then, with r²SCAN+rVV10, the best at each charge that the defect held. A relaxation stops, often at its first step in the second functional, once it is predicted to gain under 4 meV more in the first or 8 meV in the second, and that gain is counted. One that runs out of steps may have up to 50 meV left. The size correction (after Kumagai and Oba) uses a static permittivity of 3.9 to 11.0 by axis. Of three sites it is on the one that is lowest at a charge of +1, by 0.14 and 0.86 eV in PBEsol. Its other charges were started only there, and on another site its levels may differ.", "The remaining notes are on the crystal's structure and ground state.", "The gap in r²SCAN+rVV10 is typically 20 to 30% too narrow, by our tests."], "caution": "Some of these results are doubtful; see the notes after them.", "values": {"host_band_gap_eV": 3.41, "stable_charges": null, "transition_levels": [{"charges": "+1/0", "above_valence_band_eV": 1.72, "below_conduction_band_eV": 1.69}], "formation_energy_with_fermi_level_at_valence_band_top_eV": {"+1": 0.08, "0": 1.8}, "formation_energy_with_fermi_level_in_mid_gap_eV": 1.79, "growth_for_these_energies": {"chemical_potentials_from_elements_at_0_K_eV": {"Cl": -1.2, "O": 0.0}, "in_equilibrium_with": ["the phases into which the crystal would decompose, in its place", "Cl₂ gas at 1000 K and 1 bar"]}, "unpaired_electrons": {"+1": 0, "0": 1}, "capture_of_a_carrier": {"charge_before": 0, "captures": "hole", "zero_phonon_line_eV": 1.72, "relaxation_energy_eV": 0.81, "mean_phonon_energy_meV": 55, "huang_rhys_factor": null, "classical_barrier_to_nonradiative_capture_eV": 0.25, "emission_peak_if_radiative_eV": 0.91, "emission_width_at_300_K_eV": 0.56}}, "structure": {"cell": {"a": 5.684, "b": 8.253, "c": 4.683}, "sites": [["Cr", "4b", 0.25, 0.1033, 0], ["O", "4a", 0, 0, 0.1158], ["O", "4b", 0.25, 0.1192, 0.6679], ["O", "4b", 0.25, 0.2778, 0.1313]], "relaxed_in": "r²SCAN+rVV10", "starting_structure": "a calculated one from the Materials Project"}, "ground_state": {"method": "r²SCAN+rVV10", "program": "our DFT code", "energy_above_hull_meV_per_atom": 43, "magnetic_order": "none"}, "notes_on_the_results": {"notes": ["Aligned by the mean electrostatic potential, HSE06's valence-band top lies 0.73 eV below r²SCAN+rVV10's, and its conduction-band bottom 0.46 eV above r²SCAN+rVV10's, whose gap is 2.22 eV with the supercell's settings. Unless it is said below, a deep level stays put while those edges move, so its depth changes by that edge's shift.", "At a charge of −1 the electron has a wide orbital made of the band's own states, so that electron's energy is counted from the conduction-band bottom, and moves with it from r²SCAN to HSE06. It isn't clear whether one of its orbitals shifts with a band edge from r²SCAN to HSE06, which leaves its acceptor level (between 2.78 and 3.24 eV above the valence-band top) unsettled.", "At a charge of +1, it has 1 Cr at 2.06 Å, where O had 1 Cr at 1.57 Å, and lies 0.4 Å off the site. At a charge of 0, with one unpaired electron and 71% of the atoms' spin on one Cr, it has 1 Cr at 2.17 Å, where O had 1 Cr at 1.57 Å, and lies 0.3 Å off the site, and one Cr atom has moved 0.8 Å away from the defect's site. At a charge of −1, with two unpaired electrons and 69% of the atoms' spin on two Cr, it has 1 Cr at 2.20 Å, where O had 1 Cr at 1.57 Å, and lies 0.3 Å off the site, and one Cr atom has moved 0.9 Å away from the defect's site.", "By these energies the crystal can't form from O₂ at 1000 K and 1 bar (−1.10 eV for O), so, of the growths that its competing phases allow, the one that needs the least of that gas is taken, whether or not it is the best. These energies put the crystal 28 meV per atom above its competing phases of other formulas, which is within the functional's error, so it is taken as level with them, which narrows the chemical potentials' range or fixes them.", "Where a closed shell's last filled and first empty orbitals lay close in energy and were at least partly localised, our DFT code relaxed it in r²SCAN+rVV10 both without spin and as a triplet. For the charge of −1, where they lay 0.30 eV apart, the triplet was then relaxed in VASP too, and there it lies 0.88 eV lower than the closed shell once the spread carriers have moved with the band edges (0.43 eV lower before), and so takes its place. No state with opposed spins and no net moment was sought.", "At a charge of 0 the defect can capture a hole from the valence-band top, which frees 1.72 eV. The atoms then move, by 7.0 amu^½ Å in mass-weighted distance, and give 0.81 eV to phonons, so the emission peaks at 0.91 eV. Of that relaxation, 0.07 eV is the correction for the cell's size, mostly for the ions' polarisation beyond it. The motion and its forces are only those within the cell. By the forces that set off that motion, the phonons' mean energy is 55 meV, and so the Huang–Rhys factor is 15. That makes the band 0.50 eV wide at half its height in the cold, and 0.56 eV at 300 K. The two states' parabolas cross 0.25 eV up, which is the classical barrier to capture without light. Any error in HSE06's gap passes into these energies. Stiff modes rule the phonons' mean energy, and far softer ones the atoms' motion, so that Huang–Rhys factor can't be trusted. The hole is taken from its band's edge, though by this method it first traps itself in this crystal, by perhaps 0.24 eV, which would lower the zero-phonon line by as much. In our tests in GaN, this method's emission peaks were 0.15 to 0.9 eV too low.", "At a charge of −1 the extra electrons spread widely from each of the search's usual starting structures that settled in PBEsol, whose conduction band lies too low. So three distorted starting structures were relaxed again at a k-point where that band lies 0.08 eV higher. None gave a settled structure with those electrons localised in the gap. The triplet at that charge comes from a separate test. A DX centre isn't ruled out.", "This method gives each carrier all of its band edge's move from r²SCAN to HSE06, or none of it, though a carrier may really take a part. Carriers in a wide orbital are given all of it, which raises the calculated state by 0.5 eV at a charge of −1, and may be too much. So the energy at a charge of −1 turns on that, and isn't settled. That leaves the list of stable charges and the level (0/−1) unsettled.", "At a charge of −1, but for the move of the conduction-band bottom to HSE06's, electrons are bound hardly more deeply than in the perfect crystal, if at all, and may lie on the host. So that charge isn't counted. Whether a charge more negative than 0 is stable isn't known, since that turns on an energy that this method can't give.", "These numbers aren't settled, and are only for information. The charges that came out stable are +1, 0 and −1. With the Fermi level at the valence-band top, the formation energy came out at 5.04 eV at a charge of −1. Counted from the valence-band top, the runs put the level (0/−1) at 3.24 eV.", "The supercell's shape and volume were held, and the strain around this Cl reaches its images, so the formation energies may be too high or too low.", "Each charge's spin was chosen at a k-point that splits degenerate levels, and in PBEsol unless another came close there or a triplet was run as above, so a higher one may be the true one. Only the nearest neighbours are listed, so longer bonds may be left out. In such a compound of Cr, HSE06's gap may be too wide as well as too narrow, and the levels' depths err with it. The edges' error also passes into the formation energies of charged states, and of those with a shallow or localised carrier."], "on_the_method": {"known_error": "Twenty donors' levels were 0.15 eV from measured ones on average, but the seven deeper than 0.1 eV were 0.4 off and the worst 1.4; formation energies were 0.5 eV off for Schottky and Frenkel pairs, nearly all in halides, and a like calculation of neutral oxygen vacancies was 0.8 eV off."}}, "run_times": {"this_property": ["Our DFT code, r²SCAN single point, 2 runs (8 atoms): 6 s (90 k-points) and 12 s (384 k-points) on 4 vCPUs (AMD EPYC).", "Our DFT code, r²SCAN single point with band energies, 3 runs (8 atoms, 90 k-points): from 8 s (bands at 34 k-points) to 14 s (bands at 103 k-points) on 4 vCPUs (AMD EPYC), summing to 33 s.", "Our DFT code, HSE06 single point with band energies (8 atoms, 90 k-points, bands at 2 k-points): 33 s on 16 vCPUs (AMD EPYC).", "Our DFT code, r²SCAN single point with band energies (8 atoms, 180 k-points, bands at 4 k-points): 7 s on 4 vCPUs (AMD EPYC).", "Our DFT code, r²SCAN DFPT Γ-point phonons, permittivity and Born charges with their ground state (8 atoms, 144 k-points, further k-points of its own for the field's response): 13 s on 16 vCPUs (AMD EPYC).", "pydefect, finite-size charge corrections, 16 runs: 2 to 3 s each on 4 vCPUs (AMD EPYC), summing to 41 s.", "Our DFT code, r²SCAN+rVV10 relaxation of a supercell's atoms, to compare its spins, 2 runs (64 atoms, 1 k-point): 2.0 min (4 steps) and 4.9 min (spin-polarised, 5 steps) on 4 vCPUs (Intel Xeon).", "Its runs, timed or not, include those on the perfect crystal, and any on an element, but not those behind its hull of competing phases."]}}